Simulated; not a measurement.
{"film": "amorphous Ga–Zn oxide (Ga:Zn = 1:5)", "defect": "an oxygen vacancy", "method": "Plane-wave PAW DFT in VASP 6.6.1, with the potentials In_d, Ga_d_GW, Zn, O and H, at 450 eV, in a periodic amorphous cell of about 72 metal atoms, made self-consistent at the one k-point (¼, ¼, ¼). Each run begins with a rough one in PBEsol, which in a charged cell gives a BRMIX warning, as it starts from neutral atoms. Every run is a single point at a structure that r²SCAN relaxed in our DFT code, in a cell that a learned potential had quenched. A defect's structure is a minimum from a search about one site. It needn't be the lowest there, nor its charge the stable one. The cell has one defect for about 100 O, and a uniform background cancels any charge. Its O are matched to the perfect film's by the least movement, which also names any vacant site, and a distance from the defect is from the nearest of that site and its H. r²SCAN and LAK are meta-GGAs, and HSE06 is a screened hybrid. A shift is a core electron's binding energy, as XPS sees it, less its element's mean in the perfect cell. An initial-state shift has no hole, and is that of the depth of r²SCAN's 1s level, for the metals too. A shift with the hole comes from the cost in total energy of taking an electron from one atom's O 1s, In 3d, Ga 2p or Zn 2p shell and out of the cell, while the valence electrons relax, without spin, and the atoms and the other core electrons are held. That cost less the 1s level's depth is set against its mean over eight O, or two atoms of that metal, drawn at random from the perfect cell, and the difference is added to the initial-state shift. A defect's cell is aligned with the perfect one on the levels of the half of the atoms that lie furthest from the defect. The atoms described are any hydroxyl's O, the nearest metal to any H on metal and, where electrons are trapped, the nearby metal or pair of metals whose spheres gain most s electrons in r²SCAN. Beside an H, those must also match the metals that hold the electrons in our DFT code. If that leaves no O or no metal, the most changed one is added, which is that within 4 Å whose 1s level the defect moves most, up or down. In, Ga and Zn count as bonded to O within 2.65, 2.35 and 2.5 Å, and to H within 2.45, 2.2 and 2.25, and H to O within 1.3.", "film's_making": "The film is modelled by 7 cubic, periodic and stoichiometric cells of 150 atoms, with no surface and no hydrogen of their own. A learned potential cooled each from a melt, at 30 K/ps from 1,900 to 700 K, at no pressure. Most compositions were cooled more slowly, but those like this one then tend to crystallise. 1 more of this film's cells was dropped for beginning to crystallise. r²SCAN relaxed the cells to zero pressure, though a cube keeps a shear stress of about 1 GPa, and aged them: it put a vacancy (neutral, and +2) or a proton at each O, or a hydride beside each metal atom, relaxed, undid that and relaxed again, and kept any form that was over 0.04 eV lower with no O–O or metal–metal bond. A wider search can still find lower ones. A sputtered or ALD film isn't made so, and its structure may differ.", "known_errors": "An initial-state shift can have the wrong sign beside a defect: in our first 450 or so defects, r²SCAN's hole added 0.4 to 1.0 eV at a hydroxyl, and took 0.3 to 1.0 eV from a metal with trapped electrons, 0.2 ± 0.1 from a hydride's metal and 0.1 ± 0.2 from an O beside a vacancy. Beside a charged defect that was alone, with no free carriers, the shifts would be roughly 0.2 eV higher for each positive charge and lower for each negative one, which can be 100% of them, and that isn't added. The few drawn atoms leave the zero of the shifts with a hole unsure by about 0.04 eV, or 8% of a shift of 0.5 eV. In five defects' cells, a cutoff of 600 eV or four k-points moved r²SCAN's shifts by at most 0.01 eV, or 2% of their mean size. Between gases, such shifts were within about 5% of those of PySCF with all electrons, though each metal had only two or three gases. No larger cell was tried, and no second code has repeated a film.", "lab_check": "Against hydroxyls' measured O 1s shifts in eight crystalline hydroxides and oxyhydroxides, r²SCAN's were 14% (0.16 eV) off on average, mostly too small, which passes our bar of 25%. LAK's and HSE06's were 12% off. In amorphous InGaZnO₄, ZnGa₂O₄ and ZnAl₂O₄, seven separations of O 1s from a metal's line, less the same in that metal's own oxide, were 92% (0.23 eV) off in r²SCAN, which misses that bar, though the sources themselves scatter by 0.1 to 0.3 eV. The shifts of metal–metal bonds in GaSe and InSe had the right sign and were 33% too small, but are too few for a test. No shift at a vacancy or a hydride was checked.", "series": "XPS shifts: oxygen vacancies in amorphous Ga–Zn oxide (Ga:Zn = 1:5)", "cell": {"name": "cell 5, site 128", "atoms_with_no_defect": "Ga12 Zn60 O78", "side_Å": 12.34, "film's_density_g/cm³": 5.27}, "charge": "+2", "metals_about_the_vacant_site_in_the_perfect_film": "Zn4", "atoms_within_4_Å_of_the_defect_or_described_below,_by_their_numbers_in_this_cell,_xyz_in_Å": "the vacant site: 0.00 0.00 0.00; Zn 14: 1.69 -0.98 0.65; O 97: 0.11 -2.15 0.53; Zn 40: -1.73 -1.32 0.95; Zn 18: -0.09 2.53 0.31; O 87: 2.45 -0.34 -1.00; O 119: -0.25 -1.62 -2.33; O 84: -1.05 1.98 1.79; Zn 17: 1.32 -0.55 -2.64; O 86: -2.99 0.09 0.55; O 141: -0.36 2.63 -1.55; O 93: 1.92 2.41 0.43; Ga 6: -0.06 -3.04 -1.13; Zn 62: 2.68 1.67 -1.28; O 122: 2.62 -0.54 2.23; Zn 53: -1.99 -1.22 -2.96; Zn 70: -2.91 1.89 1.52; Zn 46: 2.90 1.51 2.16; O 83: -2.13 -1.84 2.79; Zn 12: -3.71 1.08 -0.96", "about_this_form": ["The film doesn't go back once this defect is undone, so its changes include a lasting rearrangement."], "atoms": [{"line": "O 1s of atom 97", "is": "the most changed O within 4 Å", "neighbours_(and_how_many_O_each_metal_has)": "Ga at 1.89 Å (4 O), Zn at 1.97 Å (3 O), Zn at 2.06 Å (4 O), Zn at 2.28 Å (5 O)", "from_the_defect_Å": 2.22, "in_the_perfect_film": "Ga at 1.87 Å (4 O), Zn at 1.99 Å (4 O), Zn at 2.05 Å (5 O), Zn at 2.06 Å (4 O)", "moved_from_there_Å": 1.02, "initial-state_shift_in_r²SCAN_eV": 0.97, "of_which_the_change_from_the_perfect_film_eV": 0.83, "shift_with_the_hole_eV": {"r²SCAN": 0.77, "LAK": 0.79, "HSE06": 0.83}}, {"line": "Zn 2p of atom 14", "is": "the most changed metal within 4 Å", "neighbours": "O at 1.89, 1.92 and 1.97 Å; nearest metal Zn at 2.82 Å", "from_the_defect_Å": 2.06, "in_the_perfect_film": "O at 1.92, 1.94, 1.99 and 2.02 Å; nearest metal Zn at 2.79 Å", "moved_from_there_Å": 0.2, "initial-state_shift_in_r²SCAN_eV": 1.08, "of_which_the_change_from_the_perfect_film_eV": 1.26, "shift_with_the_hole_eV": {"r²SCAN": 0.94, "LAK": 0.96, "HSE06": 1.03}}], "other_atoms_within_4_Å": {"columns": "the atom (and its neighbours), its distance from the defect in Å, its initial-state shift in r²SCAN, and the change in that from the perfect film, in eV", "rows": ["Zn 40 (4 O, was 3 O) 2.37 0.24 0.12", "Zn 18 (4 O) 2.55 0.27 0.80", "O 87 (Zn4) 2.66 0.45 0.57", "O 119 (GaZn2) 2.85 0.63 0.37", "O 84 (GaZn2) 2.87 -0.04 0.06", "Zn 17 (4 O) 3.00 0.65 0.38", "O 86 (Zn4) 3.04 -0.23 0.22", "O 141 (GaZn2) 3.07 -0.15 0.16", "O 93 (GaZn3) 3.12 0.51 0.16", "Ga 6 (4 O) 3.24 0.31 0.47", "Zn 62 (4 O) 3.40 0.42 0.20", "O 122 (Zn4) 3.49 0.40 0.23", "Zn 53 (3 O) 3.77 0.82 0.01", "Zn 70 (4 O) 3.79 -0.14 -0.01", "Zn 46 (5 O) 3.92 0.05 -0.05", "O 83 (GaZn2) 3.96 -0.44 -0.20", "Zn 12 (4 O) 3.98 0.14 -0.01"]}, "initial-state_shifts_in_r²SCAN_of_the_cell's_77_O": {"mean_change_from_the_perfect_film_of_the_9_within_4_Å_eV": 0.27, "greatest_eV": {"here": 0.97, "at_the_same_sites_in_the_perfect_film": 0.86}, "number_over_+0.8_eV": {"here": 3, "at_the_same_sites_in_the_perfect_film": 2}}, "rough_addition_to_the_shifts_beside_the_defect_if_it_were_alone,_with_no_background_or_free_carriers,_as_a_point_charge_in_the_film's_calculated_static_permittivity_eV": 0.49, "mean_seconds_for_one_hole_on_16_vCPUs,_with_the_last_two_starting_from_r²SCAN's_orbitals": {"the start in PBEsol": 210, "r²SCAN": 238, "LAK": 303, "HSE06": 2272}, "run_times": ["r²SCAN ground state, with core levels and field gradients, in VASP, 2 runs (149 to 150 atoms): 395 to 442 s each on 16 vCPUs (AMD EPYC, Intel Xeon).", "single points with a core hole in r²SCAN, then LAK, then HSE06, in VASP, 2 runs (149 atoms): 2,801 to 3,244 s each on 16 vCPUs (AMD EPYC).", "LAK ground state, with core levels and field gradients, in VASP (149 atoms): 638 s on 16 vCPUs (AMD EPYC).", "HSE06 ground state, with core levels and field gradients, in VASP (149 atoms): 2,166 s on 16 vCPUs (Intel Xeon)."]}